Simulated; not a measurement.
{"formula": "Co4NiRh", "space_group": "P-1", "property": "relaxed structure and formation energy", "method": {"name": "r²SCAN", "program": "dft", "known_error": "On magnetic metals in our tests, it missed measured formation enthalpies by 0.08 eV per atom and volumes by 2% on average. Its competing phases and elements may have used any of our builds. Put on one zero, their energies agreed within 0.13 meV per atom in nine of ten, but about one magnetic run in fifty ended in another state."}, "notes": ["A learned potential took the relaxation's first steps, and DFT finished it. No distortion of lower symmetry was looked for, except any that an order of spins or orbitals brings, so the crystal may be unstable against one.", "The hull is built from a list of measured and predicted phases of these elements, in the same method. Most of those were relaxed by a learned potential and then loosely by DFT, which in a few left the potential's cell as it was.", "In our tests the cohesive energies of 22 transition metals missed by 0.4 eV per atom on average, and a compound carries its elements' errors in proportion.", "The states at the Fermi level are averaged over about 0.1 eV.", "A label such as Co1 counts that element's sites, in the structure's order.", "The formation energy is relative to ferromagnetic fcc Co (lower in r²SCAN than its usual form), ferromagnetic fcc Ni and fcc Rh.", "Our list of phases has no other structure of this formula, so none was compared.", "r²SCAN puts the magnetic metals Cr, Fe and Co too low in energy beside many of their compounds, so one that has been made can seem unstable, most of all where that element is among its competing phases. In our tests, the formation energies of CoSb, Co₂P, Zr₂Co, HfCo₂, FeGe, FeSi and Cr₃Si lay about 0.1 to 0.2 eV per atom above measured ones, but those of Pt's alloys with Cr or Fe (CrPt₃, FePt, FePt₃ and Fe₃Pt) lay about as far below.", "The calculation leaves out spin–orbit coupling, which is strong on Rh, and can change or remove the moments, and with them the order and any gap.", "r²SCAN can give a metal moments that are too large, or that the real one lacks, and can choose the wrong order."], "structure": {"cell": {"a": 5.063, "b": 5.111, "c": 5.571, "alpha": 103.23, "beta": 102.92, "gamma": 90.14}, "sites": [["Co", "2i", -0.0002, 0.262, 0.4981], ["Co", "2i", 0.1642, 0.4207, 0.1711], ["Co", "2i", 0.3284, 0.584, 0.8346], ["Co", "2i", 0.4997, 0.7382, 0.499], ["Ni", "2i", 0.1692, 0.9163, 0.1764], ["Rh", "2i", 0.3274, 0.0848, 0.8257]], "relaxed_in": "r²SCAN", "before_relaxation": {"source": "a calculated one from the Alexandria database", "space_group": "P-1", "cell": {"a": 5.094, "b": 5.131, "c": 5.646, "alpha": 103.14, "beta": 102.72, "gamma": 90.41}, "sites": [["Co", "2i", 0.0002, 0.2631, 0.4981], ["Co", "2i", 0.1644, 0.4218, 0.1718], ["Co", "2i", 0.329, 0.5826, 0.8335], ["Co", "2i", 0.4992, 0.7365, 0.4993], ["Ni", "2i", 0.1686, 0.9153, 0.1746], ["Rh", "2i", 0.3277, 0.0851, 0.8257]]}}, "values": {"formation_energy_eV_per_atom": 0.02, "energy_above_hull_meV_per_atom": 44, "cohesive_energy_eV_per_atom": 4.81, "band_gap_eV": 0.0, "states_at_fermi_level_per_eV_per_atom": 0.9, "unenhanced_sommerfeld_coefficient_mJ_per_K2_per_mol_of_atoms": 2.12, "density_g_per_cm3": 9.66, "volume_Å3_per_atom": 11.38, "magnetic_order": "ferromagnetic", "kind_of_order_is_decided_in_this_method": true, "net_moment_μB_per_formula_unit": 9.07, "dimensions_of_bonding": 3, "is_polar": false, "nearest_neighbours_Å": {"Co–Co": 2.43, "Co–Ni": 2.5, "Co–Rh": 2.51}, "neighbours": {"Co1": "8 Co at 2.43 to 2.68 Å, 2 Ni at 2.51 Å and 2 Rh at 2.51 and 2.52 Å [cuboctahedron]", "Co2": "8 Co at 2.45 to 2.58 Å, 3 Ni (1 at 2.53, 1 at 2.56 and 1 at 2.58 Å) and 1 Rh at 2.56 Å [cuboctahedron]", "Co3": "8 Co at 2.47 to 2.58 Å, 1 Ni at 2.52 Å and 3 Rh (1 at 2.54, 1 at 2.55 and 1 at 2.57 Å) [cuboctahedron]", "Co4": "8 Co at 2.44 to 2.67 Å, 2 Ni at 2.50 and 2.52 Å and 2 Rh at 2.51 and 2.54 Å [cuboctahedron]", "Ni": "8 Co at 2.50 to 2.58 Å, 3 Rh (1 at 2.51, 1 at 2.55 and 1 at 2.58 Å) and 1 Ni at 2.61 Å [cuboctahedron]", "Rh": "8 Co at 2.51 to 2.57 Å, 3 Ni (1 at 2.51, 1 at 2.55 and 1 at 2.58 Å) and 1 Rh at 2.61 Å [cuboctahedron]"}, "lowest_mixture_of_other_formulas": [{"formula": "Co3Ni", "space_group": "P6_3/mmc", "share_of_atoms": 0.611, "formation_energy_eV_per_atom": -0.021, "structure_is_from": "the Materials Project"}, {"formula": "Co7Rh6", "space_group": "R-3m", "share_of_atoms": 0.361, "formation_energy_eV_per_atom": -0.029, "structure_is_from": "our own calculations"}, {"formula": "CoNi", "space_group": "Pmma", "share_of_atoms": 0.028, "formation_energy_eV_per_atom": -0.024, "structure_is_from": "our own calculations"}], "energy_above_that_mixture_meV_per_atom": 44}, "run_times": {"relaxation_and_ground_state": ["The learned potential PET-OMat, first guess at the structure, which DFT may not use (12 atoms): 8 s on 4 vCPUs (Intel Xeon).", "r²SCAN single point (12 atoms, 75 k-points, spin-polarised): 59 s on 4 vCPUs (Intel Xeon).", "r²SCAN single point, 51 runs: from 11 s (12 atoms, 280 k-points, spin-polarised, light settings) to 2.9 min (24 atoms, 360 k-points, spin-polarised) on 16 vCPUs, summing to 45 min.", "r²SCAN relaxation, 4 runs (spin-polarised): from 44 s (24 atoms, 144 k-points, 6 steps) to 4.8 min (12 atoms, 288 k-points, 10 steps) on 16 vCPUs, summing to 10 min.", "r²SCAN single point with band energies, 3 runs (12 atoms, 700 k-points, spin-polarised): from 2.7 min (bands at 272 k-points) to 3.1 min (bands at 273 k-points) on 16 vCPUs (Intel Xeon), summing to 8.6 min.", "Together these used 17 vCPU-hours."]}}